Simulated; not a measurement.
{"formula": "La2CoCrO6", "space_group": "P2_1/c", "property": "lattice thermal conductivity", "of": {"temperature_K": 300}, "method": {"name": "the phonons' Boltzmann equation with three-phonon, four-phonon and isotope scattering but none by spins, and wave-like tunnelling between branches, on forces from r²SCAN+U", "program": "The DFT code, phono3py 4.13 and FourPhonon 1.3, with our own scripts for the force constants", "known_error": "In our test of r²SCAN near 300 K on 44 crystals that are bonded in three dimensions, it lay typically 13% above single crystals' measured values and 50% above polycrystals', and one in ten was off by a factor of 2. None of those was a metal or a magnet, or held hydrogen."}, "notes": ["The crystal is taken as perfectly ordered, and any mixing of its elements on one kind of site, as in a solid solution, would usually lower the conductivity, and greatly if their masses differ widely.", "The conductivity is a mean over directions, for the perfect lattice as it is at 0 K, whether or not that survives to this temperature.", "The force constants were fitted to the forces in 70 randomly displaced supercells, with Born charges found by perturbation theory with PBEsol+U, on the crystal as relaxed in that, with a U of 3.32 eV on Co and 2.8 eV on Cr.", "The forces are those of the ferromagnetic state that was calculated, at 0 K. Heat that the spins carry is left out, and so is their scattering of phonons. That scattering would lower the lattice's part, above all where the spins are disordered. In our test at 300 K, MnF₂, MnO and MnTe, and NiO and Fe₂O₃ with a U, came out at 0.7 to 1.4 times their measured conductivities, but Cr₂O₃ at 3.4 times.", "The strongest bonds set the cubic forces' share, which says little of a loosely held atom.", "The carriers' medians are weighted by the heat that each mode carries, and that of the free path needn't be the product of the other two. These medians follow whichever modes still carry the heat, so more scattering can raise them.", "Branches are counted from the lowest at each wavevector.", "The phonons' mesh has 405 wavevectors, and a listed mode's share of the heat is that of all its equivalent wavevectors together. The modes nearest Γ also stand for the longer waves that the mesh misses, so their shares, and those of the lowest frequencies, depend on the mesh.", "Tunnelling between branches is in the conductivity, and is left out of the shares of the heat and of the medians.", "An element's sites are numbered in the order in which the structure lists them.", "The heat capacity and the diffusivity too are the vibrations' alone.", "Wavevectors q are in the reciprocal axes of the conventional cell.", "The remaining notes are on the crystal's structure and ground state.", "In our tests on oxides, the gap in r²SCAN with a U missed measured ones by 0.5 eV on average, and was about as often too wide as too narrow.", "r²SCAN+U can choose the wrong magnetic order, or give one to a crystal that really has none."], "values": {"conductivity_W_per_m_K": 5.4, "conductivity_by_axis_W_per_m_K": {"a": 6.0, "b": 5.5, "c": 5.2}, "principal_conductivities_W_per_m_K": [4.7, 5.5, 6.0], "isotopically_pure_conductivity_W_per_m_K": 5.4, "conductivity_in_100_nm_grains_W_per_m_K": 3.6, "conductivity_by_axis_within_one_100_nm_grain_W_per_m_K": {"a": 3.8, "b": 3.9, "c": 3.4}, "frequency_below_which_heat_is_carried_in_100_nm_grains_cm-1": {"50%": 79, "90%": 305}, "percent_of_heat_by_the_lowest_three_branches_in_100_nm_grains": 57, "lattice_thermal_diffusivity_mm2_per_s": 1.9, "isochoric_heat_capacity_MJ_per_m3_K": 2.85, "heat_carriers": {"median_free_path_nm": 42, "median_speed_km_per_s": 3.2, "median_lifetime_ps": 12, "percent_of_heat_capacity_that_carries_half_the_heat": 0.48}, "frequency_below_which_heat_is_carried_cm-1": {"50%": 59, "90%": 257}, "percent_of_heat_by_frequency_cm-1": {"0 to 50": 32, "50 to 100": 44, "100 to 150": 5, "150 to 200": 3, "200 to 250": 5, "250 to 300": 4, "300 to 350": 2, "over 350": 5}, "percent_of_heat_by_branch": {"1": 25, "2": 27, "3": 19, "4": 2, "5": 4, "6": 1, "7 to 60": 22}, "modes_that_carry_the_most_heat": [{"branch": 3, "at": "q = (1/9, 0, −1/5)", "equivalent_wavevectors": 2, "frequency_cm-1": 52, "speed_km_per_s": 6.4, "lifetime_ps": 37, "percent_of_heat": 5.1}, {"branch": 3, "at": "q = (1/9, 0, 0)", "equivalent_wavevectors": 2, "frequency_cm-1": 55, "speed_km_per_s": 6.2, "lifetime_ps": 30, "percent_of_heat": 4.0}, {"branch": 1, "at": "q = (0, 1/9, 0)", "equivalent_wavevectors": 2, "frequency_cm-1": 24, "speed_km_per_s": 3.5, "lifetime_ps": 70, "percent_of_heat": 2.6}, {"branch": 2, "at": "q = (0, 0, 1/5)", "equivalent_wavevectors": 2, "frequency_cm-1": 31, "speed_km_per_s": 3.5, "lifetime_ps": 56, "percent_of_heat": 2.5}, {"branch": 2, "at": "q = (0, 1/9, 0)", "equivalent_wavevectors": 2, "frequency_cm-1": 26, "speed_km_per_s": 3.7, "lifetime_ps": 56, "percent_of_heat": 2.3}, {"branch": 3, "at": "q = (1/9, 1/9, −1/5)", "equivalent_wavevectors": 4, "frequency_cm-1": 66, "speed_km_per_s": 5.7, "lifetime_ps": 13, "percent_of_heat": 2.3}, {"branch": 1, "at": "q = (1/9, 1/9, −1/5)", "equivalent_wavevectors": 4, "frequency_cm-1": 36, "speed_km_per_s": 3.3, "lifetime_ps": 37, "percent_of_heat": 2.2}, {"branch": 2, "at": "q = (1/9, 0, −1/5)", "equivalent_wavevectors": 2, "frequency_cm-1": 29, "speed_km_per_s": 3.6, "lifetime_ps": 51, "percent_of_heat": 2.2}], "heat_capacity_weighted_anharmonic_linewidth_percent_of_frequency": 2.1, "cubic_forces_at_classical_thermal_displacements_percent_of_harmonic": 15, "four_phonon_percent_of_heat_carrying_phonons_scattering": 8, "tunnelling_percent_of_conductivity": 9}, "structure": {"cell": {"a": 5.478, "b": 5.437, "c": 9.446, "beta": 125.35}, "sites": [["La", "4e", 0.2453, 0.0202, 0.7495], ["Co", "2a", 0, 0, 0], ["Cr", "2d", 0.5, 0, 0.5], ["O", "4e", 0.1886, 0.228, 0.4656], ["O", "4e", 0.2364, 0.7232, 0.4654], ["O", "4e", 0.3118, 0.0065, 0.2473]], "relaxed_in": "r²SCAN+U (U = 2.3 eV on Co and 1 eV on Cr)", "starting_structure": "a guess, made by putting other elements into another crystal's structure, and relaxing or resizing it with learned potentials"}, "ground_state": {"method": "r²SCAN+U", "program": "dft", "energy_above_hull_meV_per_atom": 0, "magnetic_order": "ferromagnetic"}, "notes_on_the_results": {"notes": ["The direction of the lowest principal value lies 1° from the normal to a and b.", "The conductivity would be 8% higher without four-phonon scattering, and 2% lower in the relaxation-time approximation.", "Our own correction for the longest sound waves, which phono3py's mesh samples poorly, gives 16% of the conductivity.", "The grains' walls are taken to scatter every phonon. The conductivity in grains includes 0.48 W/(m K) of tunnelling, which was calculated again with the walls' scattering added to the modes' widths. The values by axis within one grain include tunnelling.", "Tunnelling isn't calculated again for the mean values without four-phonon scattering and with one isotope of each element, but is held at 0.47 W/(m K).", "By the fitted force constants, the lowest optical mode at Γ is 73 cm⁻¹, moving the atoms mostly along b, with 79% of its kinetic energy on La and 21% on O (10% on O2 and 10% on O1); and the lowest mode of the waves that double the cell, at q = (0, 0, 1/2), is 61 cm⁻¹, moving the atoms mostly along b, with 74% of its kinetic energy on La and 19% on O. A mode can be low because its atoms are heavy, so these shares needn't show which atom is held most loosely.", "A separate calculation of its harmonic spectrum, by frozen waves, found no imaginary mode at its own wavevectors."]}, "run_times": {"this_property": ["Drawing of randomly displaced supercells: 2 s on 4 vCPUs (Intel Xeon).", "r²SCAN+U single point, 74 runs (spin-polarised): from 34 s (60 atoms, 12 k-points) to 4.7 min (100 atoms, 18 k-points) on 16 vCPUs, summing to 2.1 h.", "PBEsol+U single point (20 atoms, 36 k-points, spin-polarised): 20 s on 4 vCPUs (AMD EPYC).", "PBEsol+U single point (20 atoms, 200 k-points, spin-polarised): 19 s on 16 vCPUs (AMD EPYC).", "PBEsol+U relaxation (20 atoms, 36 k-points, spin-polarised, 6 steps): 14 s on 16 vCPUs (AMD EPYC).", "PBEsol+U single point with band energies, 2 runs (20 atoms, 200 k-points, spin-polarised): 24 s (bands at 40 k-points) and 30 s (bands at 97 k-points) on 16 vCPUs (AMD EPYC).", "PBEsol+U DFPT permittivity and Born charges with their ground state (20 atoms, 96 k-points, further k-points of its own for the field's response, spin-polarised): 91 s on 16 vCPUs (AMD EPYC).", "phono3py and FourPhonon, phonon Boltzmann transport with three-phonon scattering and randomly sampled four-phonon processes, after a fit of force constants to given forces (20 atoms, 405 three-phonon q-points): 8.4 min on 16 vCPUs (AMD EPYC).", "Together these used 37 vCPU-hours."]}}